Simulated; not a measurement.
{"formula": "PbIn2CrF8", "space_group": "P-1", "property": "Bader charges", "method": {"name": "r²SCAN+U (U = 1 eV on Cr), with Bader's analysis of the density", "program": "our DFT code", "known_error": "In our tests on over 100 crystals, our DFT code's and VASP's mean charges of an element differed by 0.01 e in the median, and by about 0.3 e at most, in perchlorates, where our DFT code's match a calculation with all the electrons."}, "notes": ["A Bader charge is not an oxidation state: in a salt it's usually smaller, and in an alloy it also counts how the atoms share the space.", "Our own script averages the atoms' charges, and gives any maximum of the density on a bond between two like atoms of a non-metal or metalloid to those atoms.", "The values leave out spin–orbit coupling.", "The remaining notes are on the crystal's structure and ground state.", "In our tests on five chlorides and bromides, the gap in r²SCAN with a U was up to 1.5 eV too narrow. We have tested no fluoride, whose gap may be several eV too narrow.", "r²SCAN+U can choose the wrong magnetic order, or give one to a crystal that really has none."], "caution": "The crystal's structure or ground state is in some doubt; see the notes after the results.", "values": {"mean_charges_e": {"Pb": 1.63, "In": 1.55, "Cr": 1.57, "F": -0.79}, "mean_basin_volumes_Å3": {"Pb": 20.4, "In": 17.9, "Cr": 12.2, "F": 14.7}}, "structure": {"cell": {"a": 5.252, "b": 5.513, "c": 6.429, "alpha": 91.87, "beta": 93.02, "gamma": 92.4}, "sites": [["Pb", "1a", 0, 0, 0], ["In", "2i", 0.459, 0.5404, 0.715], ["Cr", "1b", 0, 0, 0.5], ["F", "2i", 0.1034, 0.7358, 0.6745], ["F", "2i", 0.1671, 0.2302, 0.7117], ["F", "2i", 0.3703, 0.1039, 0.2363], ["F", "2i", 0.3026, 0.6051, 0.0356]], "relaxed_in": "r²SCAN+U (U = 1 eV on Cr)", "starting_structure": "a calculated one from the Alexandria database"}, "ground_state": {"method": "r²SCAN+U", "program": "our DFT code", "energy_above_hull_meV_per_atom": 78, "magnetic_order": "ferromagnetic", "kind_of_order_is_decided_in_this_method": false}, "notes_on_the_results": {"notes": ["The remaining notes are on the crystal's structure and ground state.", "The magnetic order is undecided, since the lowest states are too close to rank with confidence.", "The gap depends on the order: in r²SCAN+U and on the same k-points, another state, with opposed spins and no net moment, has a gap that is 0.11 eV wider."]}, "run_times": {"this_property": ["Our DFT code, r²SCAN+U single point with Bader charges (12 atoms, 224 k-points, spin-polarised): 27 s on 16 vCPUs (Intel Xeon)."]}}